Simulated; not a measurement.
{"formula": "AuNb2S6", "space_group": "C2/m", "property": "optical response and colour of a metal", "method": {"name": "r²SCAN+rVV10", "program": "dft", "known_error": "In our tests on 21 metals, its reflectance near 633 nm missed the measured one by 4 percentage points in the median, but by 19 to 28 in copper, TiN and AuAl₂, and in an earlier test by 38 in VN."}, "notes": ["The spectrum is that of independent particles, without local fields or spin–orbit coupling. The free electrons' damping isn't calculated, but taken as 0.1 eV. The transitions between bands are smeared by 0.1 eV, and their lifetimes, which would smooth peaks and dips, are left out.", "A reflectance is a flat surface's at normal incidence, and the colour is that of its mirror reflection in daylight. They and ε are means over polarisations. The film is free-standing and has that mean ε, and the sunlight is AM1.5G. The sphere is far smaller than the wavelength, and a value for a range is a mean over photon energy.", "Local fields would change ε most for light polarised perpendicular to its layers.", "The lowest plasmon is taken as the first energy at which ε₁ rises through zero with an ε₂ under 2, or under 5 if that zero is sharp. The strongest peak of energy loss can lie far higher. Over 8 eV ε₁ often grazes zero, so the plasmon can be many eV wide, and another zero could have counted. Its energy hasn't been tested against measurement."], "structure": {"cell": {"a": 11.951, "b": 3.3, "c": 10.032, "beta": 115.56}, "sites": [["Au", "2a", 0, 0, 0], ["Nb", "4i", 0.3144, 0, 0.705], ["S", "4i", 0.0138, 0, 0.2448], ["S", "4i", 0.2215, 0, 0.1315], ["S", "4i", 0.3405, 0, 0.4585]], "relaxed_in": "r²SCAN+rVV10", "starting_structure": "a calculated one from the Alexandria database"}, "values": {"unscreened_plasma_energy_of_free_electrons_eV": 2.12, "least_unscreened_plasma_energy_over_polarisations_eV": 0.55, "polarisation_of_plasmon_and_onset": "in the direction in which the crystal conducts best", "lowest_plasmon_eV": 21.02, "interband_onset_eV": 0.37, "reflectance_percent": {"450 nm": 36, "550 nm": 34, "633 nm": 32, "650 nm": 32}, "permittivity_at_633_nm": {"ε1": 11, "ε2": 5.5}, "interband_ε2": {"0.5 eV": 17, "0.75 eV": 12, "1 eV": 8.0, "1.25 eV": 7.3, "1.5 eV": 5.4, "2 eV": 5.7, "3 eV": 10, "5 eV": 15}, "colour_CIELAB": {"L*": 65, "a*": -1, "b*": -2, "C*": 2}, "sunlight_absorbed_by_an_opaque_piece_percent": 65, "daylight_through_a_10_nm_film_percent": 44, "width_of_hyperbolic_range_eV": 0.2, "absorption_of_a_small_sphere_in_water_um2_per_um3": {"400 to 700 nm": 8.0, "700 to 1350 nm": 6.2}, "mean_interband_ε2_from_800_to_2500_nm": 9.8}, "ground_state": {"method": "r²SCAN+rVV10", "program": "dft", "energy_above_hull_meV_per_atom": 38, "magnetic_order": "none"}, "notes_on_the_results": {"notes": ["The free electrons' plasma energy is 2.12 eV (3.4 along b, 1.2 at 52° from c and 0.5 at 26° from a). The plasmon is given for light polarised in the direction in which the crystal conducts best. That polarisation's ε₁ first rises through zero at 1.24 eV, but with an ε₂ of 4.8 that is too damped to count as a plasmon. With such a loss a zero counts only if its width is under a fifth of its energy, and this one's width is 0.61 eV. The lowest zero that is sharp, or has little loss, is the plasmon at 21.02 eV.", "Up to 8 eV, the mean ε₂ of the transitions between bands has local peaks of 18 at 0.6 eV, 11 at 2.9 eV and 15 at 5.0 eV. For light polarised in the direction in which the crystal conducts best, the ε₂ of the transitions between bands first reaches 1 at 0.37 eV. A clear window, in which it stays under 1 just above the plasmon, is looked for only where the plasmon lies under 5 eV.", "At 633 nm, depending on the polarisation, the reflectance runs from 29 to 39%, a contrast of 10 points.", "Between 0.5 and 5 eV, a small sphere of it in water absorbs with its most prominent peak at 1.23 eV, where its cross-section for each volume is 8.4 μm² per μm³ and ε is −0.16 + 4.9i for the polarisation that absorbs most. By 5 eV that cross-section has risen further, to 30. The sphere's plasmon needs ε₁ near −3.5 and a small ε₂.", "From 0.3 eV, the lowest energy that is looked at, to 0.50 eV the crystal is hyperbolic: ε₁ is negative for one polarisation and positive for another, and in both larger in size than ε₂. The loss matters least at 0.35 eV, where ε is −68 + 26i along b and 36 + 10i at 46° from c. Its upper end is set by the negative ε₁, and just beyond it ε is −17 + 18i along b."]}, "run_times": {"this_property": ["r²SCAN+rVV10 single point with independent-particle optics (9 atoms, 400 k-points, 103 bands, k·p interpolation between the k-points): 26 s on 16 vCPUs (AMD EPYC)."]}}